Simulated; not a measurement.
{"formula": "ZrMo2Al4", "space_group": "I4/mmm", "property": "plasma frequency and Fermi velocity", "method": {"name": "r²SCAN", "program": "The DFT code and BoltzTraP2 26.3.1", "known_error": "In our tests on 28 metals, its plasma frequencies missed the measured ones by 13% in the median and were mostly too high, most of all in the magnets Fe and FeSn, at 1.7 and 2.6 times the measured."}, "notes": ["BoltzTraP2 interpolated the bands from 434 irreducible k-points. The sums over the Fermi surface are at 300 K, without spin–orbit coupling. The plasma frequency is Drude's, unscreened. All electrons are taken to have one mean free path λ, which isn't calculated. Correlations that make electrons heavier are left out."], "values": {"plasma_frequency_eV": 3.26, "rms_fermi_velocity_1e5_m_per_s": 3.83, "resistivity_times_mean_free_path_1e-16_ohm_m2": 19.8, "lowest_plasma_frequency_eV": 3.16, "highest_plasma_frequency_eV": 3.46, "resistivity_times_mean_free_path_along_best_axis_1e-16_ohm_m2": 18.6, "resistivity_times_mean_free_path_along_worst_axis_1e-16_ohm_m2": 20.5}, "structure": {"cell": {"a": 6.599, "c": 5.271}, "sites": [["Zr", "2a", 0, 0, 0], ["Mo", "4d", 0, 0.5, 0.25], ["Al", "8h", 0.3042, 0.3042, 0]], "relaxed_in": "r²SCAN", "starting_structure": "a calculated one, made by putting other elements into a structure from the Materials Project or the Crystallography Open Database and relaxing it with the learned potential PET-OMat"}, "ground_state": {"method": "r²SCAN", "program": "dft", "energy_above_hull_meV_per_atom": 35, "magnetic_order": "none"}, "notes_on_the_results": {"notes": ["The plasma frequency is 3.16 eV in the ab plane and 3.46 along c, with a root mean square of 3.26. On their own k-mesh, these sums have 0.45 states per eV and atom at the Fermi level.", "The resistivity times λ is 20.5 × 10⁻¹⁶ Ω m² in the ab plane and 18.6 along c, with a harmonic mean of 19.8."]}, "run_times": {"this_property": ["r²SCAN single point with band energies, 2 runs (7 atoms, 360 k-points): 9 s (bands at 75 k-points) and 12 s (bands at 196 k-points) on 4 vCPUs (AMD EPYC).", "r²SCAN single point with band energies, 3 runs (7 atoms, 360 k-points): from 7 s (bands at 434 k-points) to 8 s (bands at 320 k-points) on 16 vCPUs (AMD EPYC), summing to 22 s.", "BoltzTraP2, band interpolation and Boltzmann transport, 3 runs (7 atoms): from 4 s (4 bands, 75 irreducible k-points) to 7 s (6 bands, 434 irreducible k-points) on 4 vCPUs (AMD EPYC), summing to 18 s.", "Together these used 8.5 vCPU-minutes."]}}